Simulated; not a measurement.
{"formula": "HfGeO4", "space_group": "I4_1/a", "property": "doping limits", "method": {"name": "r²SCAN supercells of the charged native defects, at one k-point, corrected for their size, and set against HSE06's band edges, with the energies of some that come near setting a limit from a larger supercell of 192 atoms", "program": "VASP 6.6.1, with our DFT code for the band edges and the permittivity, and pydefect 0.10.1 for the correction", "known_error": "Where two crystals' limits differed by 0.75 eV or more, the one with the lower value had reached the higher measured carrier density in 26 of 26 p-type pairs, mostly against three oxides, and 36 of 47 n-type ones, and in wide gaps the limits can be too hopeful by 0.7 eV or more."}, "notes": ["The limits are from vacancies of Hf, Ge and O; the vacancy of a whole GeO₄ ion; interstitial Hf, Ge and O; the antisites O on Hf, O on Ge, Hf on O, Ge on O and Ge on Hf. Net charges are in brackets, with any spin. With its electrons paired, each is taken at its usual charges, or, if it has none, at growing charges of both signs, up to one that is too great for it, and beyond 4 only as far as its ions' full charges lead. Unpaired electrons are tried where one of those states has a level for them. A listed state needn't be the defect's stable one anywhere in the gap, and at a high charge may include carriers that the host traps beside it. No molecular ion was calculated as an interstitial. The supercell has 96 atoms, and its images lie 9.7 Å apart. There, at one mean-value k-point, away from Γ, VASP relaxed 98 defect structures with PBEsol, and then, with r²SCAN, each defect's best at each charge that it held. A relaxation stops, often at its first step in the second functional, once it is predicted to gain under 4 meV more in the first or 8 meV in the second, and that gain is counted. One that runs out of steps may have up to 50 meV left. The size correction (after Kumagai and Oba) uses a static permittivity of 13.9 to 17.3 by axis.", "A limit is the Fermi level at which the first of these native defects costs nothing, and says nothing of whether a dopant dissolves or is shallow.", "The remaining notes are on the crystal's structure and ground state.", "The gap in r²SCAN is typically 20 to 30% too narrow, by our tests."], "structure": {"origin_choice": 2, "cell": {"a": 4.854, "c": 10.52}, "sites": [["Hf", "4a", 0, 0.25, 0.125], ["Ge", "4b", 0, 0.25, 0.625], ["O", "16f", 0.1725, 0.0183, 0.2933]], "relaxed_in": "r²SCAN", "starting_structure": "a measured one from the Crystallography Open Database"}, "values": {"host_band_gap_eV": 6.21, "p_type_limit_above_valence_band_eV": 1.14, "n_type_limit_below_conduction_band_eV": 1.31, "growth_for_these_limits": "the best for each doping"}, "ground_state": {"method": "r²SCAN", "program": "our DFT code", "energy_above_hull_meV_per_atom": 0, "magnetic_order": "none"}, "notes_on_the_results": {"notes": ["Aligned by the mean electrostatic potential, HSE06's valence-band top lies 0.79 eV below r²SCAN's, and its conduction-band bottom 0.44 eV above r²SCAN's, whose gap is 4.99 eV with the supercell's settings. These values leave out spin–orbit coupling, which hardly changes the ground state's gap. HSE06 can make a gap this wide too narrow, and both limits too hopeful. In our tests the limits were up to 0.7 eV too hopeful in main-group oxides and nitrides, and the gaps fell shortest in salts, while those of titanates and a tantalate were about right. The chemical potentials are bounded by the crystal's competing phases, calculated in our DFT code with r²SCAN at 0 K, and by O₂ at 1000 K and 1 bar, with free energies from CODATA and the NIST-JANAF tables. Any lower form of its own formula is ignored.", "With r²SCAN, VASP also relaxed the defects that come within 0.2 eV of setting a limit in a larger supercell, of 192 atoms whose images lie 13.7 Å apart, and corrected them likewise. That changed their energies by +0.08 eV for the O vacancy (2+), +0.37 eV for the GeO₄ vacancy (4+), +0.26 eV for interstitial Ge (4+), +0.57 eV for the Ge vacancy (4−) and +0.36 eV for the Hf vacancy (4−). The results include those changes, while the structures and the other defects' energies are the first cell's. The first cell alone gave a p-type limit of 1.18 eV and an n-type limit of 1.41 eV. In our tests, doubling the cell once more moved such defects' pinning levels by 0.03 eV on average, either way, and by 0.16 at most.", "p-type limit: 1.14 eV, counted from the valence-band top into the gap. With the Fermi level there, the O vacancy (2+) costs nothing. This is in the growth that favours p-type doping most, with chemical potentials, counted from the elements at 0 K, of −9.21 eV for Hf, −3.36 eV for Ge and −1.10 eV for O, in equilibrium with O₂ gas at 1000 K and 1 bar and solid HfO₂ from the Materials Project.", "In that growth, with the Fermi level at the valence-band top, the formation energies, in the order in which the donors would pin it, are −2.29 eV for the O vacancy (2+), −4.32 eV for the GeO₄ vacancy (4+), −3.82 eV for interstitial Ge (4+), −3.47 eV for interstitial Hf (4+), −4.88 eV for Hf on O (6+), −3.67 eV for interstitial Hf (5+, spin 1/2), −4.27 eV for Ge on O (6+), −4.75 eV for Hf on O (7+, spin 1/2), −2.74 eV for Ge on O (5+, spin 1/2), −2.32 eV for Hf on O (5+, spin 1/2), −1.25 eV for Ge on O (4+), −0.20 eV for the GeO₄ vacancy (3+, spin 1/2), 0.19 eV for interstitial Ge (3+, spin 1/2), 1.17 eV for Hf on O (4+), 1.98 eV for Ge on O (3+, spin 1/2), 0.85 eV for the O vacancy (+, spin 1/2), 4.29 eV for Hf on O (3+, spin 1/2), 3.85 eV for interstitial Ge (2+), 4.51 eV for Ge on O (2+), 7.96 eV for O on Hf (3+, spin 3/2), 8.12 eV for Hf on O (2+), 8.45 eV for O on Hf (2+, spin 1), 6.78 eV for O on Ge (+, spin 1/2), 8.37 eV for Ge on O (+, spin 1/2), 9.35 eV for O on Hf (+, spin 1/2) and 12.40 eV for Hf on O (+, spin 1/2). Where a defect costs more at a greater charge, by these energies it never takes that charge with the Fermi level in the gap. Around the O vacancy (2+), its nearest Ge (at first 1.77 Å away) moves about 0.75 Å outwards, and its nearest Hf (at first 2.13 Å away) moves about 0.15 Å outwards.", "n-type limit: 1.31 eV, counted from the conduction-band bottom into the gap. With the Fermi level there, the Hf vacancy (4−) costs nothing. This is in the growth that favours n-type doping most, with chemical potentials, counted from the elements at 0 K, of −5.84 eV for Hf, 0.00 eV for Ge and −2.78 eV for O, in equilibrium with elemental Ge and solid HfO₂ from the Materials Project.", "In that growth, with the Fermi level at the conduction-band bottom, the formation energies, in the order in which the acceptors would pin it, are −5.25 eV for the Hf vacancy (4−), −5.05 eV for the Ge vacancy (4−), −2.09 eV for Ge on Hf (2−), −6.02 eV for O on Hf (6−), −1.40 eV for interstitial O (2−), −3.02 eV for O on Hf (5−, spin 1/2), −1.56 eV for the Ge vacancy (3−, spin 1/2), −1.36 eV for O on Ge (4−), −0.25 eV for the Hf vacancy (3−, spin 1/2), −0.31 eV for O on Hf (4−), 0.62 eV for Ge on Hf (−, spin 1/2), 1.96 eV for O on Ge (3−, spin 1/2), 2.81 eV for Ge on O (4−), 2.65 eV for O on Hf (3−, spin 1/2), 4.58 eV for Hf on O (4−), 3.93 eV for Ge on O (3−, spin 1/2), 3.80 eV for Ge on O (2−), 6.73 eV for Hf on O (3−, spin 1/2), 2.54 eV for interstitial O (−, spin 1/2), 5.10 eV for O on Ge (2−), 6.14 eV for O on Hf (2−), 9.33 eV for Hf on O (2−), 5.38 eV for Ge on O (−, spin 1/2), 8.90 eV for O on Ge (−, spin 1/2), 10.62 eV for Hf on O (−, spin 1/2) and 10.80 eV for O on Hf (−, spin 1/2). Where a defect costs more at a greater charge, by these energies it never takes that charge with the Fermi level in the gap. Around the Hf vacancy (4−), its 8 nearest O (at first 2.13 to 2.26 Å away) move about 0.2 Å outwards.", "O on Hf (4+) and O on Ge (2+) are left out, since each doesn't hold that charge here, and takes electrons from the valence band or from distant atoms. O on Ge (6−) and O on Ge (5−) are left out, since each doesn't hold that charge here, and gives electrons to the conduction band or to distant atoms. Whether a defect holds a charge was tested only in PBEsol or r²SCAN, so a state that is left out might be held with the Fermi level between r²SCAN's band edge and HSE06's. A hole or an electron in a wide orbital that is made of a band's own states is taken to move with that band's edge from r²SCAN to HSE06. The formation energies above include that change, which is 0.79 eV for the Hf vacancy (3−, spin 1/2)."]}, "run_times": {"this_property": ["Our DFT code, r²SCAN single point (12 atoms, 75 k-points): 5 s on 4 vCPUs (Intel Xeon 6975P-C).", "Our DFT code, HSE06 single point with band energies (12 atoms, 4×4×4 k-mesh, bands at 2 k-points): 31 s on 16 vCPUs (AMD EPYC).", "Our DFT code, r²SCAN single point with band energies (12 atoms, 147 k-points, bands at 4 k-points): 5 s on 4 vCPUs (Intel Xeon 6975P-C).", "Our DFT code, r²SCAN DFPT Γ-point phonons, permittivity and Born charges with their ground state (12 atoms, 75 k-points, further k-points of its own for the field's response): 48 s on 4 vCPUs (Intel Xeon 6975P-C).", "pydefect, finite-size charge corrections, 163 runs: 2 to 4 s each on 4 vCPUs, summing to 6.7 min.", "Its runs, timed or not, include those on the perfect crystal, and any on an element, but not those behind its hull of competing phases."]}}